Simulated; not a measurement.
{"formula": "Pd5Te", "space_group": "Cmmm", "property": "Bader charges", "method": {"name": "r²SCAN, with Bader's analysis of the density", "program": "our DFT code", "known_error": "In our tests on over 100 crystals, our DFT code's and VASP's mean charges of an element differed by 0.01 e in the median, and by about 0.3 e at most, in perchlorates, where our DFT code's match a calculation with all the electrons."}, "notes": ["A Bader charge is not an oxidation state: in a salt it's usually smaller, and in an alloy it also counts how the atoms share the space.", "Our own script averages the atoms' charges, and gives any maximum of the density on a bond between two like atoms of a non-metal or metalloid to those atoms.", "Electrons between the atoms, as in an electride, count as an atom's unless the density has a maximum there.", "The values leave out spin–orbit coupling."], "structure": {"cell": {"a": 4.131, "b": 11.466, "c": 4.05}, "sites": [["Pd", "2a", 0, 0, 0], ["Pd", "4i", 0, 0.334, 0], ["Pd", "4j", 0, 0.1683, 0.5], ["Te", "2c", 0.5, 0, 0.5]], "relaxed_in": "r²SCAN", "starting_structure": "a calculated one from the Alexandria database"}, "values": {"mean_charges_e": {"Pd": -0.08, "Te": 0.42}, "mean_basin_volumes_Å3": {"Pd": 15.5, "Te": 18.3}}, "ground_state": {"method": "r²SCAN", "program": "our DFT code", "energy_above_hull_meV_per_atom": 46, "magnetic_order": "none"}, "notes_on_the_results": {"notes": ["The remaining notes are on the crystal's structure and ground state.", "The crystal lies 46 meV per atom above another structure of this formula, one built by analogy with a form of Pd₅As, in space group C2/m."]}, "run_times": {"this_property": ["Our DFT code, r²SCAN single point with Bader charges (6 atoms, 864 k-points): 22 s on 4 vCPUs (AMD EPYC)."]}}